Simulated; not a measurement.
{"formula": "CuAu3Zn8", "space_group": "Fmmm", "property": "orbital make-up of the electronic states", "method": {"name": "r²SCAN, with Löwdin's projections of the states", "program": "our DFT code", "known_error": "In our tests on 61 crystals, our DFT code and VASP agreed within 0.05 eV on a centre and 1 point on a share nine times in ten, but another choice of orbitals often changes a share by 10 to 60% of itself, and typically moves a centre by 0.1 eV, or by 0.3 for an early metal's d and 0.7 for a metal's p."}, "notes": ["Our DFT code projects the states on free atoms' orbitals, made orthogonal by Löwdin's method, and our own script averages over energy, so counts and shares are approximate.", "A shell's centre is the mean energy of the middle 80% of its filled states, over all its element's atoms, and its marks are the means around their 10% and 90% points. Its count includes its share of the bonds, so a formally empty shell has one too.", "In our tests against measurement (in arXiv:1505.05245 and arXiv:2007.11150), r²SCAN put the d states of Zn and Cd 1.6 to 3.2 eV too high.", "Energies are from the Fermi level, and states are counted down to −12 eV, or −17 for Zn 3d. A shell may have gaps between its marks, so its centre is a mean and needn't be a level. Weight in a distant band can pull a mark far out, and the centre too.", "Densities of states are of both spins, and are converged to about 5%, except beside narrow peaks and in dips. Those at the Fermi level are averaged over about 0.1 eV, so beside a steep edge they take in its tail.", "These states are calculated without spin–orbit coupling, which would split Au 5d."], "caution": "Some of these results are doubtful; see the notes after them.", "structure": {"cell": {"a": 6.242, "b": 8.737, "c": 14.122}, "sites": [["Cu", "4a", 0, 0, 0], ["Au", "4b", 0, 0, 0.5], ["Au", "8f", 0.25, 0.25, 0.25], ["Zn", "16m", 0, 0.2441, 0.0948], ["Zn", "16n", 0.2351, 0, 0.1476]], "relaxed_in": "r²SCAN", "starting_structure": "a calculated one from the Alexandria database"}, "values": {"filled_shells": {"Cu 3d": {"electrons_per_atom": 9.8, "centre_eV": -3.19, "lower_mark_eV": -4.1, "upper_mark_eV": -2.5}, "Au 5d": {"electrons_per_atom": 9.8, "centre_eV": -5.03, "lower_mark_eV": -7.0, "upper_mark_eV": -3.8}, "Zn 3d": {"electrons_per_atom": 10.0, "centre_eV": -7.53, "lower_mark_eV": -8.0, "upper_mark_eV": -6.7}}, "states_at_the_fermi_level_per_eV_per_atom": 0.31, "mean_states_per_eV_per_atom_in_ranges_from_the_fermi_level": {"−1.5 to 0 eV": 0.3, "−0.3 to 0 eV": 0.3, "0 to 0.3 eV": 0.3, "0 to 1.5 eV": 0.25}, "shares_at_the_fermi_level_percent": {"Au 5d": 4, "Cu 3d": 2, "Zn 3d": 1, "the rest": 93}, "states_at_the_fermi_level_per_eV_per_atom_of_its_element": {"Cu 3d": 0.064, "Au 5d": 0.052, "Zn 3d": 0.006}}, "ground_state": {"method": "r²SCAN", "program": "our DFT code", "energy_above_hull_meV_per_atom": 51, "magnetic_order": "none"}, "notes_on_the_results": {"notes": ["Within 1.5 eV of the Fermi level the density of states, per eV and atom and averaged over about 0.1 eV, is highest (0.34) at −1.00 eV. Within 1.5 eV of the Fermi level it is lowest (0.21) at the upper end of that range.", "The rest of the states lies in shells that aren't named, such as most elements' outer s, or in no orbital, as between the atoms. At the Fermi level it is so large that the named shells are a poor description. Most metals' empty p shells aren't projected on, so their neighbours' counts and shares take in part of that weight."]}, "run_times": {"this_property": ["Our DFT code, r²SCAN single point with density of states (12 atoms, 8×8×8 k-mesh, 14×14×14 k-mesh for the density of states): 71 s on 16 vCPUs (Intel Xeon)."]}}